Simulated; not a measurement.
{"formula": "Zr2IrSi2", "space_group": "Immm", "property": "plasma frequency and Fermi velocity", "method": {"name": "r²SCAN", "program": "The DFT code and BoltzTraP2 26.3.1", "known_error": "In our tests on 28 metals, its plasma frequencies missed the measured ones by 13% in the median and were mostly too high, most of all in the magnets Fe and FeSn, at 1.7 and 2.6 times the measured."}, "notes": ["BoltzTraP2 interpolated the bands from 1024 irreducible k-points. The sums over the Fermi surface are at 300 K, without spin–orbit coupling. The plasma frequency is Drude's, unscreened. All electrons are taken to have one mean free path λ, which isn't calculated. Correlations that make electrons heavier are left out."], "structure": {"cell": {"a": 3.79, "b": 5.313, "c": 8.302}, "sites": [["Zr", "4i", 0, 0, 0.2932], ["Ir", "2b", 0, 0.5, 0.5], ["Si", "4g", 0, 0.2742, 0]], "relaxed_in": "r²SCAN", "starting_structure": "a calculated one from the Alexandria database"}, "values": {"plasma_frequency_eV": 3.48, "rms_fermi_velocity_1e5_m_per_s": 3.77, "resistivity_times_mean_free_path_1e-16_ohm_m2": 16.6, "lowest_plasma_frequency_eV": 2.73, "highest_plasma_frequency_eV": 4.44, "resistivity_times_mean_free_path_along_best_axis_1e-16_ohm_m2": 10.6, "resistivity_times_mean_free_path_along_worst_axis_1e-16_ohm_m2": 24.5}, "ground_state": {"method": "r²SCAN", "program": "dft", "energy_above_hull_meV_per_atom": 34, "magnetic_order": "none"}, "notes_on_the_results": {"notes": ["The plasma frequency is 4.44 eV along a, 3.02 along b and 2.73 along c, with a root mean square of 3.48. On their own k-mesh, these sums have 0.54 states per eV and atom at the Fermi level.", "The resistivity times λ is 10.6 × 10⁻¹⁶ Ω m² along a, 22.3 along b and 24.5 along c, with a harmonic mean of 16.6.", "The remaining notes are on the crystal's structure and ground state.", "Another structure of this formula, one from Alexandria in space group P4/mbm, lies 21 meV per atom below the crystal."]}, "run_times": {"this_property": ["r²SCAN single point with band energies, 4 runs (5 atoms, 576 k-points): from 11 s (bands at 152 k-points) to 17 s (bands at 320 k-points) on 4 vCPUs, summing to 56 s.", "r²SCAN single point with band energies (5 atoms, 576 k-points, bands at 1,024 k-points): 7 s on 16 vCPUs (AMD EPYC).", "BoltzTraP2, band interpolation and Boltzmann transport, 3 runs (5 atoms, 4 bands): from 4 s (152 irreducible k-points) to 7 s (1,024 irreducible k-points) on 4 vCPUs (AMD EPYC), summing to 16 s.", "Together these used 6.7 vCPU-minutes."]}}